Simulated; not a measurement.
{"title": "In in place of Al, by its depth in AlN(11-20)", "sort": "surface segregation", "process": "epitaxy on AlN from the vapour, or its doping, pretreatment or contamination", "equation": "In (deep) + Al (shallow) → In (shallow) + Al (deep)", "surface": "AlN(11-20): the unreconstructed a-plane. It is clean.", "series": [{"series": "surface segregation, as the crystal changes (dopant: In; its sublattice: cation sites; face: (11-20); cover: none)", "what_changes": "the crystal", "here": "AlN"}, {"series": "surface segregation, as the face changes (dopant: In; its sublattice: cation sites; crystal: AlN; cover: none)", "what_changes": "the face", "here": "(11-20)"}, {"series": "surface segregation, as the dopant changes (its sublattice: cation sites; crystal: AlN; face: (11-20); cover: none)", "what_changes": "the dopant", "here": "In"}], "method": {"slab": "The slab has 8 atomic layers, and was built at the bulk's r²SCAN+rVV10 lattice constants. Its lowest layer is held, as is the underside's ending of H. The top's reconstruction and cover were chosen, and weren't tested against others. The dopant was relaxed from the lattice's sites. No other form, such as an interstitial, was searched for. For this record DFT relaxed all but the 32 held atoms of the slab's 144 (Al₆₃InN₆₄H₁₆), in a periodic cell of 10.75 by 9.95 Å at 90° (1.07 nm²) that is 25 Å high. Any DFT that went into making the slab beforehand, as for its lattice constants, was done in our DFT code, another plane-wave PAW code.", "dft": "Plane-wave PAW DFT in VASP 6.6.1, with a cutoff of 500 eV, a 2×2 mesh of k-points shifted from Γ by 0.5 and 0.5 of a step, Gaussian smearing of 0.02 eV and a dipole correction. The PAW datasets are VASP's Al, H_GW, In_d and N_GW_new, whose projectors are applied in real space on slabs. Structures were converged on r²SCAN+rVV10's own forces, to 0.03 eV/Å unless a doubt says otherwise, by our optimiser, in which a learned potential only chooses the next point. Each energy is then a single point from a fresh start, with its total moment held at a whole number. Where a closed shell on a slab had orbitals that polarise easily, or a narrow gap, a start with opposed moments was tried too, and a triplet if that won, if the gap was narrow or, in r²SCAN+rVV10, if one atom had filled and empty levels close together. A molecule with a small gap was tried at other total moments. Other methods began from r²SCAN+rVV10's moments, and on a slab kept an open shell's total. The lowest state is given, and that search can miss a lower one. The values in HSE06-D3(BJ), rev-vdW-DF2 and RPBE are such single points on r²SCAN+rVV10's structures, and not those methods' own minima or saddles. RPBE has no dispersion term, so can put a state that dispersion binds, as it does a large adsorbed molecule, far too high. Short launches in RPBE start each run, seed its spins, and print the charges of r²SCAN+rVV10's orbitals, which they then hold still. Their energies and forces, of which VASP can warn, aren't used.", "search": "Each slab was relaxed by DFT from the built lattice, with no search for rebuilt forms, so a lower form may exist."}, "known_errors": ["This sort of step missed our check against measurements. Against 6 measured segregation enthalpies on Si(001) and Ge(001), r²SCAN+rVV10 was off by 0.29 eV on average (53% of their mean size), and too low in 4. On the same structures the error was 0.30 eV (53%) in HSE06-D3(BJ), 0.26 eV (47%) in rev-vdW-DF2, 0.28 eV (51%) in RPBE. Of 9 differences over 0.3 eV between those cases, r²SCAN+rVV10 had the right sign in 8, and was off by 0.39 eV (72%) on average. The references are all one laboratory's, from growth that may not have reached equilibrium, and no compound was checked. These checks, and any counts of repeated searches, are from calculations in our DFT code, another code. On our DFT code's structures for 81 cases, VASP's barriers and energies differed from that code's by a mean 0.016 eV in r²SCAN+rVV10 (1.4% of their mean size), by 0.009 eV or less in HSE06-D3(BJ) and RPBE (under 1%), and by 0.031 eV in rev-vdW-DF2 (3%). In the 38 quickest of 64 cases that were repeated whole, r²SCAN+rVV10's values differed by a median 0.013 eV (1%). But three of those searches ended with another path or site, and had values up to fourfold, or 1.5 eV, apart.", "In our DFT code, a finer k-mesh moved barriers and reaction energies by under 0.01 eV on average (under 1%), and by 0.17 eV at most.", "Segregation energies can depend more on the k-mesh than that average, where the dopant gives a carrier. A dopant can also give its carrier to the surface's own states, and its energy then needn't have levelled off by the deep reference's layer. Those tests were in our DFT code.", "Energies are electronic ones, extrapolated to no smearing, with no zero-point, thermal or entropy terms and no spin–orbit coupling. They hold for this slab and coverage, and the slab's size wasn't varied for this case."], "values": [{"quantity": "segregation energy to the top atomic layer", "definition": "The neutral slab's energy with the In atom there, less that with it in the fifth atomic layer, so it's negative where the shallower site is favoured. There is one In atom to 107 Å² of the face, so neither state is the dilute bulk's.", "eV": {"r²SCAN+rVV10": -0.73, "HSE06-D3(BJ)": -0.65, "rev-vdW-DF2": -0.82, "RPBE": -0.93}, "agreement": "The slab's 3 methods with dispersion agree on the sign, and span 0.17 eV, or 23% of r²SCAN+rVV10's value. RPBE, without dispersion, has the same sign as r²SCAN+rVV10."}, {"quantity": "segregation energy to the second atomic layer", "definition": "As for the value before, at this site.", "eV": {"r²SCAN+rVV10": -0.04, "HSE06-D3(BJ)": -0.02, "rev-vdW-DF2": -0.06, "RPBE": -0.1}, "agreement": "The slab's 3 methods with dispersion agree on the sign, and span 0.04 eV. RPBE, without dispersion, has the same sign as r²SCAN+rVV10."}, {"quantity": "segregation energy to the third atomic layer", "definition": "As for the value before, at this site.", "eV": {"r²SCAN+rVV10": -0.12, "HSE06-D3(BJ)": -0.11, "rev-vdW-DF2": -0.1, "RPBE": -0.1}, "agreement": "The slab's 3 methods with dispersion agree on the sign, and span 0.02 eV, or 17% of r²SCAN+rVV10's value. RPBE, without dispersion, has the same sign as r²SCAN+rVV10."}, {"quantity": "segregation energy to the fourth atomic layer", "definition": "As for the value before, at this site.", "eV": {"r²SCAN+rVV10": 0.03, "HSE06-D3(BJ)": 0.03, "rev-vdW-DF2": 0.02, "RPBE": 0.02}, "agreement": "The slab's 3 methods with dispersion agree on the sign, and span 0.01 eV."}], "notes": ["HSE06-D3(BJ)'s exact exchange is on VASP's coarser grid (PRECFOCK = Fast). "], "states": {"about": "All of these are r²SCAN+rVV10's, unless a key names another method. An atom's number is its place in the cell, and a bonded neighbour is any atom within about 1.3 times the sum of the covalent radii, which at a saddle can be a mere contact. A slab's gap and edges are those of the whole thin slab at its k-points, surface states and underside included, so they aren't the material's own. Those points omit Γ, so they can overstate even the slab's gap, and serve only to compare states. The dipole is the whole cell's, and is positive where its positive end is on top. Bader's charges are from VASP's smooth valence density, in basins that critic2 found, and in tests lay up to 0.23 e from those of our DFT code (about 6% of Si's, and 10% of H's). ", "each": [{"state": "In in the top atomic layer", "formula": "Al₆₃InN₆₄H₁₆", "forms_relaxed_by_dft": 1, "bonded_neighbours_Å": {"In10": "N12 2.06, N7 2.07, N24 2.14"}, "bader_charges_e": {"In10": 1.46}, "gap_eV": {"r²SCAN+rVV10": 2.88, "HSE06-D3(BJ)": 3.67}, "band_edges_from_the_vacuum_eV": {"r²SCAN+rVV10": {"highest_filled": -5.93, "lowest_empty": -3.05}, "HSE06-D3(BJ)": {"highest_filled": -6.38, "lowest_empty": -2.72}}, "dipole_e_Å": 0.83, "positions_Å": "N7 4.27 4.27 18.26; In10 6.20 5.01 18.30; N12 6.31 7.06 18.25; N24 7.23 4.35 16.54"}, {"state": "In in the second atomic layer", "formula": "Al₆₃InN₆₄H₁₆", "forms_relaxed_by_dft": 1, "bonded_neighbours_Å": {"In22": "N20 2.09, N4 2.10, N24 2.12, N36 2.15"}, "bader_charges_e": {"In22": 1.51}, "gap_eV": {"r²SCAN+rVV10": 3.86, "HSE06-D3(BJ)": 4.63}, "band_edges_from_the_vacuum_eV": {"r²SCAN+rVV10": {"highest_filled": -6.11, "lowest_empty": -2.25}, "HSE06-D3(BJ)": {"highest_filled": -6.63, "lowest_empty": -2.01}}, "dipole_e_Å": 0.73, "positions_Å": "N4 6.12 1.76 18.48; N20 9.15 1.83 16.65; In22 7.17 2.46 16.80; N24 7.17 4.58 16.65; N36 6.22 1.86 14.96"}, {"state": "In in the third atomic layer", "formula": "Al₆₃InN₆₄H₁₆", "forms_relaxed_by_dft": 1, "bonded_neighbours_Å": {"In42": "N56 2.09, N39 2.10, N44 2.12, N24 2.13"}, "bader_charges_e": {"In42": 1.51}, "gap_eV": {"r²SCAN+rVV10": 3.99, "HSE06-D3(BJ)": 4.72}, "band_edges_from_the_vacuum_eV": {"r²SCAN+rVV10": {"highest_filled": -6.08, "lowest_empty": -2.09}, "HSE06-D3(BJ)": {"highest_filled": -6.57, "lowest_empty": -1.85}}, "dipole_e_Å": 0.77, "positions_Å": "N24 7.26 4.32 16.86; N39 4.28 4.33 15.07; In42 6.28 4.97 15.08; N44 6.28 7.09 15.08; N56 7.26 4.33 13.35"}, {"state": "In in the fourth atomic layer", "formula": "Al₆₃InN₆₄H₁₆", "forms_relaxed_by_dft": 1, "bonded_neighbours_Å": {"In54": "N36 2.09, N52 2.09, N68 2.09, N56 2.12"}, "bader_charges_e": {"In54": 1.52}, "gap_eV": {"r²SCAN+rVV10": 4.0, "HSE06-D3(BJ)": 4.73}, "band_edges_from_the_vacuum_eV": {"r²SCAN+rVV10": {"highest_filled": -6.1, "lowest_empty": -2.1}, "HSE06-D3(BJ)": {"highest_filled": -6.59, "lowest_empty": -1.87}}, "dipole_e_Å": 0.75, "positions_Å": "N36 6.19 1.84 15.27; N52 9.16 1.84 13.52; In54 7.17 2.49 13.54; N56 7.17 4.61 13.52; N68 6.18 1.85 11.81"}, {"state": "In in the fifth atomic layer", "formula": "Al₆₃InN₆₄H₁₆", "forms_relaxed_by_dft": 1, "bonded_neighbours_Å": {"In74": "N71 2.09, N88 2.09, N56 2.10, N76 2.12"}, "bader_charges_e": {"In74": 1.52}, "gap_eV": {"r²SCAN+rVV10": 4.05, "HSE06-D3(BJ)": 4.78}, "band_edges_from_the_vacuum_eV": {"r²SCAN+rVV10": {"highest_filled": -6.12, "lowest_empty": -2.07}, "HSE06-D3(BJ)": {"highest_filled": -6.61, "lowest_empty": -1.83}}, "dipole_e_Å": 0.74, "positions_Å": "N56 7.26 4.33 13.70; N71 4.28 4.33 11.97; In74 6.27 4.98 11.97; N76 6.27 7.10 11.98; N88 7.25 4.34 10.24"}]}, "run_times": ["r²SCAN+rVV10 relaxation in VASP, with the learned potential PET-MAD choosing the steps, 5 runs (144 atoms): 657 to 1,844 s each on 32 vCPUs (AMD EPYC).", "r²SCAN+rVV10 single point in VASP, after a rough start in RPBE, 5 runs (144 atoms): 369 to 663 s each on 32 vCPUs (AMD EPYC, Intel Xeon).", "rev-vdW-DF2 single point in VASP, after a rough start in RPBE, 5 runs (144 atoms): 296 to 2,312 s each on 16 vCPUs (AMD EPYC).", "RPBE single point in VASP, after a rough start in RPBE, 5 runs (144 atoms): 214 to 711 s each on 16 vCPUs (AMD EPYC).", "HSE06-D3(BJ) single point in VASP, after a rough start in RPBE, 5 runs (144 atoms): 2,082 to 3,630 s each on 32 vCPUs (AMD EPYC, Intel Xeon)."]}